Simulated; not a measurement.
{"formula": "Ag2CdSiO4", "space_group": "I-4", "property": "surface energy and band edges", "of": {"face": "(1 1 0)", "termination": "half a plane of AgCd, with O at 0.73 Å beneath it as cut"}, "method": {"name": "r²SCAN on a slab, with HSE06 for the band edges that are marked so", "program": "dft", "known_error": "In our tests on ten faces, ionisation energies were on average 0.4 eV off in HSE06 and 0.8 in r²SCAN, and up to 1.1 and 1.7 too low (MgO), and seven faces' affinities 0.3 and 0.4 eV off on average, and up to 0.9 and 1.2; the surface energy is untested."}, "notes": ["The cut leaves half of one plane on each side, and a face that ends in a whole plane can have very different values.", "The cut breaks 7.8 Ag–Cd (3.12 Å), 7.8 Ag–O (2.35 Å) and 7.8 Cd–O (2.19 Å) bonds per nm², besides 7.8 Ag–O (2.95 Å) contacts, for the two new faces together.", "The slab is bare and stoichiometric. A learned potential (PET-OMat) chose its cut and starting positions, from which r²SCAN relaxed it, with its middle held. A reconstruction may have been missed.", "The remaining notes are on the crystal's structure and ground state.", "r²SCAN puts Cu's and Ag's filled d levels too high, so such a compound's gap is typically 0.8 to 1.5 eV too narrow, and can close."], "caution": "Some of these results are doubtful; see the notes after them.", "values": {"surface_energy_J_per_m2": null, "ionisation_energy_eV": 4.88, "electron_affinity_eV": 4.63, "ionisation_energy_hse06_eV": 5.48, "electron_affinity_hse06_eV": 4.23, "gap_at_face_eV": 0.25, "tensile_surface_stress_averaged_over_directions_N_per_m": 1.1, "outer_atoms_move_out_from_slab_middle_A": {"Ag": -0.53, "Cd": -0.86}}, "structure": {"cell": {"a": 5.837, "c": 6.243}, "sites": [["Ag", "2a", 0, 0, 0], ["Ag", "2c", 0, 0.5, 0.25], ["Cd", "2b", 0, 0, 0.5], ["Si", "2d", 0, 0.5, 0.75], ["O", "8g", 0.1512, 0.3277, 0.5978]], "relaxed_in": "r²SCAN", "starting_structure": "a calculated one from the Alexandria database", "slab": {"atoms": 80, "thickness_A": 20.6, "surface_cell": {"a": 6.24, "b": 8.25, "gamma": 90.0}}}, "ground_state": {"method": "r²SCAN", "program": "dft", "energy_above_hull_meV_per_atom": 73, "magnetic_order": "none"}, "notes_on_the_results": {"notes": ["Relaxed in a learned potential, the crystal would itself distort in this face's cell. That may have lowered the surface energy by up to 0.08 J/m², so it isn't given as a value. The slab's free planes may have distorted too, so its other values are less sure.", "Relaxing moves Ag atoms by up to 1.3 Å, so the values are of a face that has rearranged, and may no longer end as it was cut.", "The surface energy isn't converged with thickness: a thinner slab gives 0.8 J/m²."]}, "run_times": {"this_property": ["The learned potential PET-OMat, first guess at the structure, which DFT may not use (8 atoms): 7 s on 4 vCPUs (Intel Xeon).", "The learned potential PET-OMat, screening and relaxations of candidate slabs, 4 runs (at most 128 atoms): from 74 s (1 face) to 11 min (12 faces) on 16 vCPUs (AMD EPYC), summing to 18 min.", "r²SCAN relaxation in a fixed cell, 2 runs (cell with vacuum): 1.8 min (32 atoms, 16 k-points, 5 steps) and 2.3 min (64 atoms, 9 k-points, 6 steps) on 4 vCPUs (Intel Xeon).", "r²SCAN single point, 2 runs: 24 s (8 atoms, 300 k-points) and 80 s (32 atoms, 25 k-points, cell with vacuum) on 4 vCPUs.", "r²SCAN single point (16 atoms, 176 k-points): 11 s on 16 vCPUs (AMD EPYC).", "r²SCAN single point (64 atoms, 16 k-points, cell with vacuum): 4 s on one H100 GPU.", "r²SCAN relaxation in a fixed cell, 4 runs (cell with vacuum): from 57 s (48 atoms, 12 k-points, 7 steps) to 1.7 min (80 atoms, 12 k-points, 8 steps) on 16 vCPUs (AMD EPYC), summing to 5.3 min.", "r²SCAN single point, 8 runs: from 18 s (16 atoms, 180 k-points) to 4.0 min (96 atoms, 49 k-points, cell with vacuum) on 16 vCPUs (AMD EPYC), summing to 10 min.", "r²SCAN single point (48 atoms, 6 k-points, cell with vacuum): 43 s on 4 vCPUs (AMD EPYC).", "r²SCAN single point with band energies, 3 runs (cell with vacuum): from 76 s (48 atoms, 25 k-points, bands at 22 k-points) to 2.1 min (80 atoms, 20 k-points, bands at 16 k-points) on 16 vCPUs (AMD EPYC), summing to 5.1 min.", "r²SCAN single point with band energies (8 atoms, 6×6×6 k-mesh, bands at 1 k-point): 7 s on 4 vCPUs (AMD EPYC).", "HSE06 single point (8 atoms, 6×6×6 k-mesh): 18 s on 16 vCPUs (AMD EPYC).", "HSE06 single point (48 atoms, 6 k-points, cell with vacuum): 89 s on 16 vCPUs (AMD EPYC).", "Together these used 11 vCPU-hours and 4 s of an H100.", "These runs were for 3 cuts of its faces together."]}}